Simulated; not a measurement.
{"formula": "Y6Fe9Al5", "space_group": "I4/mcm", "property": "relaxed structure and formation energy", "method": {"name": "r²SCAN", "program": "dft", "known_error": "On magnetic metals in our tests, it missed measured formation enthalpies by 0.08 eV per atom and volumes by 2% on average. Its competing phases and elements may have used any of our builds. Put on one zero, their energies agreed within 0.13 meV per atom in nine of ten, but about one magnetic run in fifty ended in another state."}, "notes": ["A learned potential took the relaxation's first steps, and DFT finished it. No distortion of lower symmetry was looked for, except any that an order of spins or orbitals brings, so the crystal may be unstable against one.", "The hull is built from a list of measured and predicted phases of these elements, in the same method. Most of those were relaxed by a learned potential and then loosely by DFT, which in a few left the potential's cell as it was.", "In our tests the cohesive energies of 22 transition metals missed by 0.4 eV per atom on average, and a compound carries its elements' errors in proportion.", "The states at the Fermi level are averaged over about 0.1 eV.", "A label such as Y1 counts that element's sites, in the structure's order.", "The formation energy is relative to hcp Y (ferromagnetic in r²SCAN, unlike the real metal; the moments lower that metal by about 40 meV per Y atom), ferromagnetic bcc Fe and fcc Al.", "Our list of phases has no other structure of this formula, so none was compared.", "r²SCAN puts the magnetic metals Cr, Fe and Co too low in energy beside many of their compounds, so one that has been made can seem unstable, most of all where that element is among its competing phases. In our tests, the formation energies of CoSb, Co₂P, Zr₂Co, HfCo₂, FeGe, FeSi and Cr₃Si lay about 0.1 to 0.2 eV per atom above measured ones, but those of Pt's alloys with Cr or Fe (CrPt₃, FePt, FePt₃ and Fe₃Pt) lay about as far below.", "r²SCAN can give a metal moments that are too large, or that the real one lacks, and can choose the wrong order."], "values": {"formation_energy_eV_per_atom": -0.227, "energy_above_hull_meV_per_atom": 16, "cohesive_energy_eV_per_atom": 4.46, "band_gap_eV": 0.0, "states_at_fermi_level_per_eV_per_atom": 0.75, "unenhanced_sommerfeld_coefficient_mJ_per_K2_per_mol_of_atoms": 1.77, "density_g_per_cm3": 5.14, "volume_Å3_per_atom": 18.93, "magnetic_order": "ferromagnetic", "kind_of_order_is_decided_in_this_method": true, "net_moment_μB_per_formula_unit": 18.59, "dimensions_of_bonding": 3, "is_polar": false, "nearest_neighbours_Å": {"Fe–Fe": 2.42, "Fe–Al": 2.49, "Y–Fe": 3.06, "Y–Al": 3.2}, "neighbours": {"Y1": "8 Fe (4 at 3.06 and 4 at 3.17 Å), 5 Al (4 at 3.21 and 1 at 3.35 Å) and 4 Y at 3.61 Å", "Y2": "1 Fe at 3.11 Å, 5 Al (2 at 3.20, 1 at 3.28 and 2 at 3.30 Å) and 6 Y at 3.34 to 3.79 Å", "Fe1": "8 Fe at 2.42 Å and 4 Al at 2.67 Å [icosahedron]", "Fe2": "8 Fe at 2.42 to 2.59 Å, 2 Al at 2.70 Å and 2 Y at 3.06 Å [distorted icosahedron]", "Fe3": "6 Fe at 2.42 to 2.76 Å, 3 Al (1 at 2.49 and 2 at 2.59 Å) and 3 Y (1 at 3.11 and 2 at 3.17 Å) [icosahedron]", "Al1": "10 Y (8 at 3.30 and 2 at 3.35 Å)", "Al2": "6 Fe at 2.49 to 2.70 Å, 1 Al at 2.76 Å and 5 Y (2 at 3.20, 2 at 3.21 and 1 at 3.28 Å) [distorted icosahedron]"}, "lowest_mixture_of_other_formulas": [{"formula": "YAl", "space_group": "Pbcm", "share_of_atoms": 0.5, "formation_energy_eV_per_atom": -0.479, "structure_is_by_analogy": true}, {"formula": "Fe", "share_of_atoms": 0.258}, {"formula": "Y6Fe23", "space_group": "Fm-3m", "share_of_atoms": 0.242, "formation_energy_eV_per_atom": -0.017, "structure_is_from": "the Materials Project"}], "energy_above_that_mixture_meV_per_atom": 16}, "structure": {"cell": {"a": 8.05, "c": 23.367}, "sites": [["Y", "8f", 0, 0, 0.1067], ["Y", "16l", 0.1644, 0.6644, 0.192], ["Fe", "4d", 0, 0.5, 0], ["Fe", "16k", 0.071, 0.2085, 0], ["Fe", "16l", 0.1748, 0.6748, 0.0592], ["Al", "4a", 0, 0, 0.25], ["Al", "16l", 0.1213, 0.6213, 0.4022]], "relaxed_in": "r²SCAN", "before_relaxation": {"source": "a guess, made by putting other elements into another crystal's structure, and relaxing or resizing it with learned potentials", "space_group": "I4/mcm", "cell": {"a": 8.09, "c": 23.19}, "sites": [["Y", "8f", 0, 0, 0.1073], ["Y", "16l", 0.1634, 0.6634, 0.1915], ["Fe", "4d", 0, 0.5, 0], ["Fe", "16k", 0.0714, 0.2067, 0], ["Fe", "16l", 0.1742, 0.6742, 0.0575], ["Al", "4a", 0, 0, 0.25], ["Al", "16l", 0.1219, 0.6219, 0.4028]]}}, "notes_on_the_results": {"notes": ["The relaxed crystal is itself among the listed phases, one built by analogy with a form of Nd₆Fe₉Al₅."]}, "run_times": {"relaxation_and_ground_state": ["The learned potential PET-OMat, first guess at the structure, which DFT may not use (40 atoms): 6 s on 4 vCPUs (AMD EPYC).", "r²SCAN single point (40 atoms, 16 k-points, spin-polarised): 82 s on 4 vCPUs (Intel Xeon).", "r²SCAN single point, 29 runs: from 11 s (40 atoms, 75 k-points, light settings) to 7.0 min (80 atoms, 72 k-points, spin-polarised) on 16 vCPUs, summing to 44 min.", "r²SCAN relaxation, 5 runs (spin-polarised): from 51 s (40 atoms, 75 k-points, 7 steps) to 3.0 min (80 atoms, 32 k-points, 5 steps) on 16 vCPUs, summing to 8.7 min.", "r²SCAN single point with band energies, 2 runs (40 atoms, 144 k-points, bands at 34 k-points, spin-polarised): 95 s to 2.3 min each on 16 vCPUs (Intel Xeon).", "r²SCAN single point with band energies (40 atoms, 144 k-points, bands at 34 k-points, spin-polarised): 5.0 min on 16 vCPUs (Intel Xeon).", "Together these used 16 vCPU-hours."]}}